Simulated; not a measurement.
{"formula": "Bi2Se3", "space_group": "R-3m", "property": "a dopant's or impurity's charge states, levels and formation energy", "of": {"defect": "K on Bi's site"}, "series": ["Guests on Bi's site in Bi2Se3 (R-3m)", "K on Bi's site in different crystals"], "results": {"r²SCAN+rVV10": {"method": {"name": "r²SCAN+rVV10 supercell at one k-point, searched from several starting structures in PBEsol, corrected for its size, and set against HSE06's band edges, with the energies of the states that are stable or nearly so from a larger supercell of 95 atoms at four k-points", "program": "VASP 6.6.1 for the supercells and the alignment of the band edges, and our DFT code for the host's permittivities, gap in HSE06 and competing phases, with our own scripts for the search, the relaxations and the size correction", "known_error": "As it's run here, against 16 measured levels of s and p elements on a site (12 in Si or Ge), this method was 0.09 eV off on average, or 7% of the gap (34% at worst), where guessing mid-gap is 31% off. That passed our mark. It gave no value for 2 more. For impurities of all sorts it missed our pass mark in Ge, since it lacked over a fifth of the levels and it often mistook the change from one guest to another: 29 levels were 24% of the gap off on average, and mostly too high. The tests of the method as it's run here weren't blind: the calculation, and our rules for which values count, were refined after results on those cases had been seen, though nothing was fitted to them. Formation energies were checked only for 8 interstitial 3d metals in Si, and were 0.43 eV (16%) from measured ones on average, and mostly too low.", "formation_energies": "They are VASP's, all lowered by 0.02 eV, which is our DFT code's difference from it on single points at a charge of −2, each with its own elements. That is because VASP's PAW files here are lighter."}, "values": {"host_band_gap_in_HSE06_eV": 0.81, "stable_charges": [0, -2], "further_charges_may_be_stable": true, "transition_levels": [{"charges": "0/-2", "above_valence_band_eV": 0.09, "below_conduction_band_eV": 0.72}], "formation_energy_with_fermi_level_at_valence_band_top_eV": {"0": 1.55, "-2": 1.73}, "formation_energy_with_fermi_level_in_mid_gap_eV": 0.92, "growth_for_these_energies": {"favours_the_defect": "most", "chemical_potentials_from_elements_at_0_K_eV": {"K": -2.66, "Bi": -1.09}, "in_equilibrium_with": ["elemental Se", "solid K₂Bi₈Se₁₃ from the Materials Project"]}}, "bader_charges": {"method": "Bader's partition of r²SCAN+rVV10's density in our DFT code, on VASP's structures and spins, in units of e. They are usually much smaller than formal charges.", "by_the_cell's_charge": {"0": {"guest": 0.79, "atom_that_it_replaces": 1.11, "nearest_neighbours": [{"element": "Se", "count": 6, "mean_charge": -0.77, "in_the_perfect_crystal": -0.78}]}, "−2": {"guest": 0.76, "atom_that_it_replaces": 1.11, "nearest_neighbours": [{"element": "Se", "count": 6, "mean_charge": -0.84, "in_the_perfect_crystal": -0.78}]}}}, "second_code": {"method": "Our DFT code repeated the stable states in r²SCAN+rVV10 as single points on VASP's structures and spins, with its own PAW files and its own energies of the elements. It then searched each for a lower electronic state, with the spin free and the atoms held. The structures, the band edges, any change in a larger supercell and any hydrogen-like estimate are taken from the first calculation, so those aren't checked.", "levels_above_valence_band": {"(0/−2)": {"VASP_eV": 0.09, "dft_eV": 0.1, "difference_as_percent_of_the_gap": 1.9}}, "formation_energy_from_the_elements_in_mid_gap": {"VASP_eV": -0.62, "dft_eV": -0.64, "difference_as_percent": -2.9}, "search_by_charge": {"0": "It found no state more than 0.05 eV lower.", "−2": "It found no state more than 0.05 eV lower."}}}, "HSE06": {"method": {"name": "HSE06 supercell at one k-point, with the atoms relaxed from where r²SCAN+rVV10 left them after a search in PBEsol, and corrected for its size, with r²SCAN+rVV10's changes of energy in a larger supercell of 95 atoms at four k-points", "program": "Our DFT code, after the semilocal runs in VASP 6.6.1, with our own scripts for the search, the relaxations and the size correction", "known_error": "As it's run here, against 18 measured levels of s and p elements on a site (13 in Si or Ge), this method was 0.08 eV off on average, or 9% of the gap (36% at worst), and mostly too high, where guessing mid-gap is 32% off. That passed our mark. For impurities of all sorts it missed our pass mark in Ge, since it lacked over a fifth of the levels and it often mistook the change from one guest to another: 30 levels were 24% of the gap off on average, and mostly too high. The tests of the method as it's run here weren't blind: the calculation, and our rules for which values count, were refined after results on those cases had been seen, though nothing was fitted to them."}, "values": {"host_band_gap_eV": 0.84, "stable_charges": [0, -2], "further_charges_may_be_stable": true, "transition_levels": [{"charges": "0/-2", "above_valence_band_eV": 0.22, "below_conduction_band_eV": 0.61}]}}, "DD-RSH-CAM": {"method": {"name": "DD-RSH-CAM supercell at one k-point, with the atoms relaxed from where r²SCAN+rVV10 left them after a search in PBEsol, and corrected for its size, with r²SCAN+rVV10's changes of energy in a larger supercell of 95 atoms at four k-points", "program": "Our DFT code, after the semilocal runs in VASP 6.6.1, with our own scripts for the search, the relaxations and the size correction", "known_error": "As it's run here, against 16 measured levels of s and p elements on a site (13 in Si or Ge), this method was 0.10 eV off on average, or 10% of the gap (42% at worst), and mostly too high, where guessing mid-gap is 31% off. That passed our mark. It gave no value for 2 more. For impurities of all sorts it missed our pass mark in Ge, since it lacked over a fifth of the levels and it often mistook the change from one guest to another: 30 levels were 23% of the gap off on average, and mostly too high. The tests of the method as it's run here weren't blind: the calculation, and our rules for which values count, were refined after results on those cases had been seen, though nothing was fitted to them."}, "values": {"host_band_gap_eV": 0.75, "stable_charges": [0, -2], "further_charges_may_be_stable": true, "transition_levels": [{"charges": "0/-2", "above_valence_band_eV": 0.14, "below_conduction_band_eV": 0.61}]}}}, "agreement": "The functionals r²SCAN+rVV10, HSE06 and DD-RSH-CAM agree that this defect can turn negative (an acceptor level), and that it is stable at a charge of 0 and −2. A level counts here however deep it is, and needn't dope the crystal. Further charges may be stable in each. The one level that can be compared is (0/−2): r²SCAN+rVV10, HSE06 and DD-RSH-CAM put it 11%, 26% and 19% of the way up their gaps, and differ by 15% of the gap. These results aren't independent: the hybrids start from r²SCAN+rVV10's structures and spins, or from each other's, and try no other charge, and r²SCAN+rVV10 takes HSE06's band edges.", "formation_energy_from_the_elements_in_mid_gap": {"about": "The guest comes from its element at 0 K, and any atom that it replaces returns to its own, so no compound limits their chemical potentials. The Fermi level is in the middle of HSE06's gap, and each method has its own lowest charge there. The elements have r²SCAN's structures and magnetic orders in each method, but for weak moments and moves worth under 0.05 eV, and any change that r²SCAN found in a larger supercell is added in each. Unless it's noted otherwise, the r²SCAN and rev-vdW-DF2 values are VASP's, shifted by our DFT code's difference from it on single points in r²SCAN. The HSE06 value comes from the same code and supercells as its levels, with no dispersion forces. The rev-vdW-DF2 value comes from single points in VASP on r²SCAN's structures and spins, at each charge within 0.5 eV of the lowest in r²SCAN. HSE06's and rev-vdW-DF2's formation energies haven't been checked against measurements.", "r²SCAN+rVV10": {"program": "VASP, shifted towards our DFT code", "charge": -2, "energy_eV": -0.64}, "HSE06": {"program": "our DFT code", "charge": -2, "energy_eV": -0.43, "by_charge_with_fermi_level_at_valence_band_top_eV": {"0": -0.04, "−2": 0.41}}, "rev-vdW-DF2": {"program": "VASP, shifted towards our DFT code", "charge": -2, "energy_eV": -0.36}, "agreement": {"on_the_sign": "they agree", "spread_eV": 0.28, "spread_as_percent_of_the_mean_size": 59}}, "explaining_quantities": {"about": "These are for the first supercell, and the charges that came out stable, except those whose energy is only an estimate. Each functional relaxes from the last one's structure, and stops once it's predicted to gain under 8 meV more (16 in r²SCAN, after its first step), so distances may be a few hundredths of an Å off its own minimum, or still the last one's. One k-point can split bonds that should be equal, by as much as 6% for a soft centre in a narrow gap, and so a splitting of that size doesn't show a real distortion. A guest's move off its site may be false too. Orbitals are Kohn–Sham ones at the supercell's one k-point, which misses the band edges, and count from that functional's own valence-band top with no correction for the cell's charge, so they aren't transition levels. The nearest atoms needn't all be bonded.", "host_band_edges_on_r²SCAN+rVV10's_structure_with_the_mean_potentials_aligned": {"r²SCAN+rVV10": {"valence_band_top_eV": 0.0, "conduction_band_bottom_eV": 0.59}, "HSE06": {"valence_band_top_eV": -0.17, "conduction_band_bottom_eV": 0.64}}, "host_static_permittivity_in_r²SCAN_principal_values": [14.5, 81.7, 81.7], "r²SCAN+rVV10": {"moments_and_shares": "within VASP's atomic spheres", "nearest_atoms_of_the_replaced_atom_Å": {"Se": [2.84, 2.85, 2.86, 3.07, 3.07, 3.07]}, "by_charge": {"0": {"nearest_atoms_Å": {"Se": [3.1, 3.12, 3.2, 3.27, 3.31, 3.42]}, "guest_off_its_site_Å": 0.39, "largest_move_of_a_host_atom_Å": 0.84, "the_cell's_moment_μB": 0, "highest_filled_orbital": {"eV": -0.29, "percent_on_the_guest": 1}, "lowest_empty_orbital": {"eV": 0.61, "percent_on_the_guest": 2}}, "-2": {"nearest_atoms_Å": {"Se": [3.1, 3.1, 3.1, 3.18, 3.18, 3.19]}, "guest_off_its_site_Å": 0.08, "largest_move_of_a_host_atom_Å": 0.31, "the_cell's_moment_μB": 0, "highest_filled_orbital": {"eV": -0.26, "percent_on_the_guest": 0}, "lowest_empty_orbital": {"eV": 1.18, "percent_on_the_guest": 0}}}}, "HSE06": {"moments_and_shares": "Hirshfeld's and Voronoi's, in our DFT code", "nearest_atoms_of_the_replaced_atom_Å": {"Se": [2.84, 2.84, 2.85, 3.06, 3.06, 3.07]}, "by_charge": {"0": {"nearest_atoms_Å": {"Se": [3.1, 3.14, 3.21, 3.29, 3.34, 3.42]}, "guest_off_its_site_Å": 0.37, "largest_move_of_a_host_atom_Å": 0.87, "the_cell's_moment_μB": 0, "highest_filled_orbital": {"eV": -0.29, "percent_on_the_guest": 0}, "lowest_empty_orbital": {"eV": 1.2, "percent_on_the_guest": 2}}, "-2": {"nearest_atoms_Å": {"Se": [3.12, 3.12, 3.12, 3.19, 3.19, 3.2]}, "guest_off_its_site_Å": 0.07, "largest_move_of_a_host_atom_Å": 0.34, "the_cell's_moment_μB": 0, "highest_filled_orbital": {"eV": -0.27, "percent_on_the_guest": 0}, "lowest_empty_orbital": {"eV": 1.45, "percent_on_the_guest": 0}}}}, "DD-RSH-CAM": {"moments_and_shares": "Hirshfeld's and Voronoi's, in our DFT code", "nearest_atoms_of_the_replaced_atom_Å": {"Se": [2.84, 2.84, 2.85, 3.07, 3.07, 3.07]}, "by_charge": {"0": {"nearest_atoms_Å": {"Se": [3.1, 3.13, 3.21, 3.28, 3.33, 3.41]}, "guest_off_its_site_Å": 0.36, "largest_move_of_a_host_atom_Å": 0.85, "the_cell's_moment_μB": 0, "highest_filled_orbital": {"eV": -0.32, "percent_on_the_guest": 1}, "lowest_empty_orbital": {"eV": 1.02, "percent_on_the_guest": 3}}, "-2": {"nearest_atoms_Å": {"Se": [3.12, 3.11, 3.12, 3.19, 3.19, 3.2]}, "guest_off_its_site_Å": 0.07, "largest_move_of_a_host_atom_Å": 0.33, "the_cell's_moment_μB": 0, "highest_filled_orbital": {"eV": -0.3, "percent_on_the_guest": 1}, "lowest_empty_orbital": {"eV": 1.35, "percent_on_the_guest": 0}}}}}, "structure": {"host": {"relaxed_in": "r²SCAN+rVV10", "relaxed_by": "our DFT code", "cell": {"a": 4.145, "c": 29.28}, "sites": [["Bi", "6c", 0, 0, 0.3994], ["Se", "3a", 0, 0, 0], ["Se", "6c", 0, 0, 0.2143]], "starting_structure": "a measured one from the Crystallography Open Database"}, "defect_in_r²SCAN+rVV10": {"supercell_vectors_Å": [[-10.362, 3.589, 0.0], [-4.145, -4.786, -9.76], [-6.217, -5.982, 9.76]], "the_16_nearest_atoms_from_the_guest_by_charge_Å": {"0": [["Se", -2.5, -1.23, 1.35], ["Se", -0.2, 2.81, 1.34], ["Se", 1.9, 1.33, -2.2], ["Se", -0.26, -2.33, -2.28], ["Se", 2.42, -1.36, 1.81], ["Se", -2.29, 1.31, -2.17], ["Bi", 1.93, -3.56, -0.21], ["Bi", 4.09, 0.09, -0.17], ["Bi", 1.79, 3.72, -0.27], ["Bi", -2.34, -3.45, -0.26], ["Bi", -4.27, 0.06, -0.27], ["Bi", -2.17, 3.73, -0.31], ["Bi", 1.86, -1.01, -4.1], ["Se", -0.29, -2.28, 4.02], ["Se", 1.86, 1.42, 4.03], ["Bi", -0.22, 2.52, -4.05]], "-2": [["Se", 2.32, -1.3, 1.58], ["Se", -2.3, -1.33, 1.59], ["Se", 0.01, 2.68, 1.56], ["Se", 2.12, 1.22, -2.03], ["Se", -2.15, 1.21, -2.01], ["Se", -0.04, -2.44, -2.05], ["Bi", 2.08, -3.52, -0.03], ["Bi", -4.11, -0.05, -0.01], ["Bi", -2.11, -3.54, -0.03], ["Bi", 2.02, 3.6, -0.04], ["Bi", -2.02, 3.6, -0.04], ["Bi", 4.15, -0.06, -0.02], ["Bi", -0.02, 2.39, -3.87], ["Bi", 2.06, -1.18, -3.9], ["Bi", -2.07, -1.18, -3.9], ["Se", 0.0, -2.37, 4.24]]}}}, "notes": {"on all the methods": ["Charges from 0 to −2 were calculated, in a supercell of 50 atoms whose images lie 11.0 Å apart. There, at one mean-value k-point, away from Γ, VASP relaxed 32 defect structures with PBEsol, and then, with r²SCAN+rVV10, the best at each charge that the defect held. A relaxation stops, often at its first step in the second functional, once it is predicted to gain under 4 meV more in the first or 8 meV in the second (16 after its first step), and that gain is counted. One that runs out of steps may have up to 50 meV left. The size correction (after Kumagai and Oba) uses a static permittivity of 15 to 82 by axis. Of the structures in PBEsol, 16 began from random distortions, at charges of 0 and −2, and eleven of these came to no usable end. Where PBEsol left other forms near the best there, the lowest few were relaxed in r²SCAN+rVV10 too. That stage, with its finds carried to nearby charges, lowered the first supercell's own state by 0.46 eV at 0.", "No run was made at a positive charge, since the search stops where PBEsol shows no level of the defect's own for more holes, so such a state isn't ruled out.", "This K has no valence electron left to give once the defect's charge is −2, so at 0 the further holes are on the host's atoms.", "Only the nearest neighbours are listed, so longer bonds may be left out.", "Every value leaves out spin–orbit coupling, which in r²SCAN+rVV10 narrows the host's gap by 0.55 eV (91%).", "The host was relaxed with its symmetry kept. On a coarser k-mesh that both codes took, VASP's gap with the supercell's PAW files differs from our DFT code's in HSE06 by +0.001 eV (+0.1%), and in DD-RSH-CAM by +0.022 eV (+3.0%).", "DD-RSH-CAM's share of exact exchange comes from the electronic permittivity in r²SCAN, and wasn't made self-consistent. Fitted to the screening in the random-phase approximation on r²SCAN's bands, its inverse range is 1.19 Å⁻¹.", "Spin–orbit coupling closes the host's gap in r²SCAN, or nearly does, and may invert its bands, so that gap's change may understate how far the edges move.", "The search can still miss a lower structure. In 91 settled defects of a random sample, twelve further random starting structures at each charge that they held lowered the least energy at some Fermi level by over 0.1 eV in 11, in r²SCAN's first supercell. The median of those falls was 0.4 eV (17% of the gap), and the largest 1.9 eV. Counting unstable charges too, 27 of 424 states fell by over 0.1 eV. This record's values include no such further random structures.", "At a charge of 0, the stage with random starts replaced the search's earlier state, for a gain of under 0.5 eV. That earlier state didn't go on to any larger supercell or hybrid, where it could be the lower. ", "To scale any error here, 0.1 eV is 12% of this crystal's gap in HSE06. The tests and other runs of ours that the methods' notes cite mostly used earlier builds of the programs."], "on r²SCAN+rVV10": ["Aligned by the mean electrostatic potential, HSE06's valence-band top lies 0.17 eV below r²SCAN+rVV10's, and its conduction-band bottom 0.05 eV above r²SCAN+rVV10's, whose gap is 0.59 eV with the supercell's settings. Unless it is said below, a deep level stays put while those edges move, so its depth changes by that edge's shift.", "With r²SCAN+rVV10, VASP also relaxed the states that are stable or nearly so in a larger supercell, of 95 atoms whose images lie 14.3 Å apart, and corrected them likewise. That changed their energies by +0.09 eV at 0 and +0.19 eV at −2. In that cell they and the perfect crystal were last relaxed with four k-points in place of one, which by itself changed their energies by up to 0.18 eV. The results include those changes, while the structures are the first cell's. Any other charge takes the change of the nearest one that was repeated. Counting from the valence-band top, the first cell alone gave (0/−2) at 0.04 eV. A still larger cell might move the formation energy by up to as much again, either way.", "The level (0/−2) takes more than one electron at once, but there the charge −1 lies 0.08 eV higher by a hydrogen-like estimate, so near that a negative U isn't shown.", "At a charge of −2, it has 6 Se at 3.10 to 3.19 Å, where Bi had 6 Se at 2.85 to 3.08 Å. At a charge of 0, it has 6 Se at 3.10 to 3.42 Å, where Bi had 6 Se at 2.85 to 3.08 Å, and lies 0.4 Å off the site, and one Se atom has moved 0.8 Å away from the defect's site, and two Se have formed a bond of 2.39 Å.", "The chemical potentials rest on energies at 0 K in r²SCAN+rVV10, by our DFT code, of the elements, the host and any competing phases, each relaxed within its symmetry and searched for lower magnetic states in small cells. Those phases were picked from lists of known and predicted crystals by earlier calculations and learned potentials' estimates, so one may have been missed. Unmeasured cells that seem to be only the host with a little of the guest weren't counted."], "on HSE06": ["Our DFT code then relaxed the perfect cell and two of the defect's structures in HSE06, on the same lattice but without dispersion forces. The perfect cell's atoms moved by up to 0.03 Å, which gained 0.04 eV, and the defect's structures were given the same moves beforehand. The valence-band top and the gap of 0.84 eV are HSE06's by our DFT code for the crystal's own cell, whose atoms were relaxed likewise, but on a k-mesh and with its symmetry kept. That widened the gap by 0.03 eV.", "At each structure's end our DFT code searched for a lower electronic state, with the net spin free. The atoms were held in that search, so it can miss a state that is lower only once they have moved. For the states that count it found none more than 0.03 eV lower.", "With r²SCAN+rVV10, VASP also relaxed the states that are stable or nearly so in a larger supercell, of 95 atoms whose images lie 14.3 Å apart, and corrected them likewise. That changed their energies by +0.09 eV at 0 and +0.19 eV at −2. In that cell they and the perfect crystal were last relaxed with four k-points in place of one, which by itself changed their energies by up to 0.18 eV. HSE06 wasn't run in that cell, and its energies at those charges are given the same changes. Any other charge takes the change of the nearest one that was repeated.", "As the Fermi level rises through the gap, the defect's charge goes from 0 to −2. (0/−2) lies 0.22 eV above the valence-band top and 0.61 eV below the conduction-band bottom. It takes more than one electron at once (negative U), and there the charge −1 lies 0.22 eV higher by a hydrogen-like estimate. No positive state was found to be stable in the gap.", "Counting from the valence-band top, the study from r²SCAN+rVV10's energies, in HSE06's gap of 0.81 eV on r²SCAN's structure, has (0/−2) at 0.09 eV.", "At a charge of −2, it has 6 Se at 3.12 to 3.20 Å, where Bi had 6 Se at 2.84 to 3.07 Å. At a charge of 0, it has 6 Se at 3.10 to 3.42 Å, where Bi had 6 Se at 2.84 to 3.07 Å, and lies 0.4 Å off the site, and one Se atom has moved 0.9 Å away from the defect's site, and two Se have formed a bond of 2.34 Å.", "The defect's own relaxation in HSE06 gained 0.06 eV at 0 and 0.01 eV at −2."], "on DD-RSH-CAM": ["Our DFT code then relaxed the perfect cell and two of the defect's structures in DD-RSH-CAM, on the same lattice but without dispersion forces. The perfect cell's atoms moved by up to 0.01 Å, which gained 0.01 eV, and the defect's structures were given the same moves beforehand. The valence-band top and the gap of 0.75 eV are DD-RSH-CAM's by our DFT code for the crystal's own cell, whose atoms were relaxed likewise, but on a k-mesh and with its symmetry kept. That widened the gap by 0.02 eV. DD-RSH-CAM's share of exact exchange falls from 100% at short range to 6% at long range, which is the inverse of the crystal's electronic permittivity, and is half way between at 0.4 Å.", "At each structure's end our DFT code searched for a lower electronic state, with the net spin free. The atoms were held in that search, so it can miss a state that is lower only once they have moved. For the states that count it found none more than 0.03 eV lower.", "With r²SCAN+rVV10, VASP also relaxed the states that are stable or nearly so in a larger supercell, of 95 atoms whose images lie 14.3 Å apart, and corrected them likewise. That changed their energies by +0.09 eV at 0 and +0.19 eV at −2. In that cell they and the perfect crystal were last relaxed with four k-points in place of one, which by itself changed their energies by up to 0.18 eV. DD-RSH-CAM wasn't run in that cell, and its energies at those charges are given the same changes. Any other charge takes the change of the nearest one that was repeated.", "As the Fermi level rises through the gap, the defect's charge goes from 0 to −2. (0/−2) lies 0.14 eV above the valence-band top and 0.61 eV below the conduction-band bottom. It takes more than one electron at once (negative U), and there the charge −1 lies 0.13 eV higher by a hydrogen-like estimate. No positive state was found to be stable in the gap.", "Counting from the valence-band top, the study from r²SCAN+rVV10's energies, in HSE06's gap of 0.8 eV, has (0/−2) at 0.09 eV. That puts (0/−2) 0.72 eV below HSE06's conduction-band bottom.", "At a charge of −2, it has 6 Se at 3.11 to 3.20 Å, where Bi had 6 Se at 2.85 to 3.08 Å. At a charge of 0, it has 6 Se at 3.10 to 3.41 Å, where Bi had 6 Se at 2.85 to 3.08 Å, and lies 0.4 Å off the site, and one Se atom has moved 0.9 Å away from the defect's site, and two Se have formed a bond of 2.35 Å.", "The defect's own relaxation in DD-RSH-CAM gained 0.04 eV at 0 and 0.01 eV at −2."]}, "run_times": ["HSE06 single point, with a search for lower states, in our DFT code (50 atoms): 181 s on 8 vCPUs (AMD EPYC).", "HSE06 relaxation, with a search for lower states, in our DFT code, 3 runs (50 atoms): 203 to 568 s each on 8 vCPUs (AMD EPYC, Intel Xeon).", "HSE06 band edges of the host in our DFT code (5 atoms): 5 s on 16 vCPUs (AMD EPYC).", "HSE06 relaxation of the host's own cell in our DFT code (5 atoms): 45 s on 8 vCPUs (Intel Xeon).", "HSE06 band edges of the host in our DFT code (5 atoms): 14 s on 8 vCPUs (AMD EPYC).", "DD-RSH-CAM single point, with a search for lower states, in our DFT code (50 atoms): 342 s on 8 vCPUs (AMD EPYC).", "DD-RSH-CAM relaxation, with a search for lower states, in our DFT code, 3 runs (50 atoms): 187 to 678 s each on 8 vCPUs (AMD EPYC, Intel Xeon).", "DD-RSH-CAM band edges of the host in our DFT code, 2 runs (5 atoms): 8 to 17 s each on 16 vCPUs (AMD EPYC, Intel Xeon).", "DD-RSH-CAM relaxation of the host's own cell in our DFT code (5 atoms): 32 s on 8 vCPUs (AMD EPYC).", "HSE06 single point of a reference in our DFT code, 2 runs (1 to 2 atoms): 9 to 16 s each on 8 vCPUs (AMD EPYC).", "r²SCAN+rVV10 single point, with a search for lower states, in our DFT code, 3 runs (50 atoms): 72 to 154 s each on 8 vCPUs (AMD EPYC, Intel Xeon).", "r²SCAN+rVV10 single point of a reference in our DFT code, 2 runs (1 to 2 atoms): 5 to 14 s each on 8 vCPUs (AMD EPYC, Intel Xeon)."]}